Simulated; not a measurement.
{"formula": "YCuO3", "space_group": "Pbcm", "property": "vacancy", "of": {"defect": "O vacancy", "site": ["O", "4c", 0.3449, 0.25, 0], "charge": 0}, "method": {"name": "r²SCAN supercell, relaxed in a fixed cell", "program": "dft", "known_error": "In 25 pure metals the vacancy's energy was 0.3 eV from the measured one on average and up to 1.1 eV off, and O's in twelve oxides 0.8 eV and up to 1.9; no alloy or metallic compound was checked, and of magnetic compounds only two oxides, whose O vacancies were 0.3 and 0.9 eV too high."}, "notes": ["It is in a supercell of 120 atoms that repeats every 10.5 Å.", "Only the neutral defect was calculated, though in a crystal with a gap a charged one may cost less.", "An element's sites are numbered in the order in which the structure lists them.", "The remaining notes are on the crystal's structure and ground state.", "In our tests on oxides and fluorides of Cu or Ag that is beyond divalent, the gap in r²SCAN was typically 45 to 65% narrower than HSE06's, which may itself be too wide."], "caution": "Some of these results are doubtful; see the notes after them.", "values": {"formation_energy_with_its_atom_put_in_its_element_eV": 1.85, "the_same_with_no_atom_moved_eV": 3.24, "element_as": "O₂ molecules", "change_of_net_moment_muB": 2.0}, "structure": {"cell": {"a": 3.749, "b": 12.207, "c": 5.274}, "sites": [["Y", "4d", 0.2442, 0.0823, 0.25], ["Cu", "4d", 0.4153, 0.8266, 0.25], ["O", "4c", 0.3449, 0.25, 0], ["O", "8e", 0.2454, 0.5814, 0.5114]], "relaxed_in": "r²SCAN", "starting_structure": "a calculated one from the Alexandria database"}, "ground_state": {"method": "r²SCAN", "program": "dft", "energy_above_hull_meV_per_atom": 8, "magnetic_order": "none"}, "notes_on_the_results": {"notes": ["Of the sites that DFT relaxed, the cheapest is O1.", "Relaxing moves the nearest atoms: 2 Cu by 0.03 Å outwards. That counts only the distance from the site, and the whole move is up to 0.51 Å. The distances that shorten by 0.4 Å or more, to under 3.6 Å, are 2 Cu–O from 3.36 to 2.02 Å, 2 Cu–Y from 3.87 to 3.31 Å, 1 O–O from 4.12 to 2.63 Å, 2 O–O from 3.72 to 2.91 Å and 2 O–O from 4.05 to 3.51 Å. Further out, 2 O move by 0.9 Å.", "The crystal's gap in r²SCAN is 1.33 eV, and the vacancy leaves 2.0 electrons in it, about 0.4 eV above the valence band, and 2.0 electrons in it, about 1.0 eV above the valence band. Further filled levels lie up to about 0.2 eV above the valence band. In so small a cell, the vacancy's energy can lie 0.5 eV from a lone one's.", "A learned potential (PET-OMat) gave DFT its first guesses, and found no other low minimum by pushing the atoms around this vacancy. From the undistorted crystal, DFT reached the same energy. Also relaxed: O2, 0.18 eV higher (its largest move is O's 0.31 Å and its highest filled level lies about 1.1 eV above the valence band).", "The crystal lies above a mixture that has elemental O, so O's chemical potential in it may be above the element's, which would raise the energy by as much.", "The remaining notes are on the crystal's structure and ground state.", "Only estimates put some other structures of this formula higher, so one may still be lower. They rest partly on a stored DFT result in the DFT code's r²SCAN+rVV10, shifted by a fit to the scale of the DFT code's r²SCAN, and partly on structures that a learned potential relaxed, and DFT didn't."]}, "run_times": {"this_property": ["The learned potential PET-OMat, relaxations of a supercell with a vacancy (119 atoms, 2 defect positions): 1.7 min on 16 vCPUs (Intel Xeon).", "r²SCAN relaxation in a fixed cell, 7 runs (4 k-points): from 34 s (120 atoms, 5 steps) to 1.9 min (119 atoms, spin-polarised, 10 steps) on 16 vCPUs (AMD EPYC), summing to 7.3 min.", "r²SCAN single point, 14 runs (119 atoms): from 29 s (4 k-points) to 3.9 min (3×3×3 k-mesh, spin-polarised) on 16 vCPUs (AMD EPYC), summing to 16 min.", "r²SCAN single point, 2 runs (20 atoms): 9 s (24 k-points) and 20 s (162 k-points) on 4 vCPUs (AMD EPYC).", "Together these used 6.7 vCPU-hours.", "Its runs, timed or not, include those on the perfect crystal, but not any shared ones behind its element's energy."]}}